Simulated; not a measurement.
{"formula": "Na3MnRh2Se6", "space_group": "C2/m", "property": "relaxed structure and formation energy", "method": {"name": "r²SCAN", "program": "dft", "known_error": "On magnetic metals in our tests, it missed measured formation enthalpies by 0.08 eV per atom and volumes by 2% on average. Its competing phases and elements may have used any of our builds. Put on one zero, their energies agreed within 0.13 meV per atom in nine of ten, but about one magnetic run in fifty ended in another state."}, "notes": ["A learned potential took the relaxation's first steps, and DFT finished it. No distortion of lower symmetry was looked for, except any that an order of spins or orbitals brings, so the crystal may be unstable against one.", "The hull is built from a list of measured and predicted phases of these elements, in the same method. Most of those were relaxed by a learned potential and then loosely by DFT, which in a few left the potential's cell as it was.", "In our tests the cohesive energies of 22 transition metals missed by 0.4 eV per atom on average, and a compound carries its elements' errors in proportion.", "The states at the Fermi level are averaged over about 0.1 eV.", "A label such as Na1 counts that element's sites, in the structure's order.", "Our list of phases has no other structure of this formula, so none was compared.", "Without a U, r²SCAN can turn an insulating sulfide or selenide with moments into a metal, as r²SCAN did GaV₄S₈ in our tests, though most such metals had no gap in HSE06 either.", "r²SCAN can give a metal moments that are too large, or that the real one lacks, and can choose the wrong order."], "values": {"formation_energy_eV_per_atom": -0.879, "energy_above_hull_meV_per_atom": 33, "cohesive_energy_eV_per_atom": 3.59, "band_gap_eV": 0.0, "states_at_fermi_level_per_eV_per_atom": 0.36, "unenhanced_sommerfeld_coefficient_mJ_per_K2_per_mol_of_atoms": 0.85, "density_g_per_cm3": 5.37, "volume_Å3_per_atom": 20.69, "magnetic_order": "ferromagnetic", "kind_of_order_is_decided_in_this_method": true, "net_moment_μB_per_formula_unit": 4.0, "dimensions_of_bonding": 3, "is_polar": false, "nearest_neighbours_Å": {"Rh–Se": 2.52, "Mn–Se": 2.58, "Na–Se": 2.9}, "neighbours": {"Na1": "6 Se (2 at 2.90 and 4 at 2.99 Å) [NaSe₆ octahedron, angles 78 to 102°]", "Na2": "6 Se (2 at 2.96, 2 at 2.97 and 2 at 3.03 Å) [NaSe₆ octahedron, angles 77 to 102°]", "Mn": "6 Se (4 at 2.58 and 2 at 2.66 Å) [MnSe₆ octahedron, angles 83 to 97°]", "Rh": "6 Se (4 at 2.52 and 2 at 2.53 Å) [RhSe₆ octahedron, angles 83 to 96°]", "Se1": "2 Rh at 2.52 Å, 1 Mn at 2.66 Å and 3 Na (1 at 2.90 and 2 at 2.97 Å)", "Se2": "2 Rh at 2.52 and 2.53 Å, 1 Mn at 2.58 Å and 3 Na (1 at 2.96, 1 at 2.99 and 1 at 3.03 Å)"}, "shortest_distances_of_other_pairs_Å": {"Na–Na": 3.72, "Rh–Rh": 3.77, "Mn–Rh": 3.77, "Na–Mn": 3.99, "Na–Rh": 3.99}, "lowest_mixture_of_other_formulas": [{"formula": "Na2MnSe2", "space_group": "Ibam", "share_of_atoms": 0.417, "formation_energy_eV_per_atom": -1.19, "structure_is_by_analogy": true}, {"formula": "NaRh4Se8", "space_group": "Cm", "share_of_atoms": 0.361, "formation_energy_eV_per_atom": -0.628, "structure_is_by_analogy": true}, {"formula": "NaRhSe2", "space_group": "P-3m1", "share_of_atoms": 0.222, "formation_energy_eV_per_atom": -0.854, "structure_is_from": "Alexandria"}], "energy_above_that_mixture_meV_per_atom": 33}, "structure": {"cell": {"a": 6.562, "b": 11.3, "c": 7.058, "beta": 108.44}, "sites": [["Na", "2a", 0, 0, 0], ["Na", "4g", 0, 0.3354, 0], ["Mn", "2d", 0, 0.5, 0.5], ["Rh", "4h", 0, 0.1667, 0.5], ["Se", "4i", 0.22, 0, 0.7025], ["Se", "8j", 0.2374, 0.3301, 0.6951]], "relaxed_in": "r²SCAN", "before_relaxation": {"source": "a calculated one from the Alexandria database", "space_group": "C2/m", "cell": {"a": 6.591, "b": 11.415, "c": 7.092, "beta": 108.11}, "sites": [["Na", "2a", 0, 0, 0], ["Na", "4g", 0, 0.334, 0], ["Mn", "2d", 0, 0.5, 0.5], ["Rh", "4h", 0, 0.1667, 0.5], ["Se", "4i", 0.2241, 0, 0.6952], ["Se", "8j", 0.235, 0.33, 0.6942]]}}, "notes_on_the_results": {"notes": ["Through its 6 Se, each Na shares edges with 6 Na, 2 Mn and 4 Rh, and corners with 2 Mn and 4 Rh. Through its 6 Se, Mn shares edges with 6 Na and 6 Rh, and corners with 6 Na. Through its 6 Se, Rh shares edges with 6 Na, 3 Mn and 3 Rh, and corners with 6 Na.", "The formation energy is relative to bcc Na, antiferromagnetic δ-Mn (lower in r²SCAN than its usual form), fcc Rh and trigonal Se.", "Its Fermi level lies about 0.5 eV below a gap of about 0.3 eV, with 1 hole between them for every 12 atoms."]}, "run_times": {"relaxation_and_ground_state": ["The learned potential PET-OMat, first guess at the structure, which DFT may not use (12 atoms): 6 s on 4 vCPUs (AMD EPYC).", "r²SCAN single point (12 atoms, 36 k-points, spin-polarised): 24 s on 4 vCPUs (Intel Xeon).", "r²SCAN single point, 13 runs (spin-polarised): from 15 s (12 atoms, 192 k-points, light settings) to 2.2 min (24 atoms, 224 k-points) on 16 vCPUs (Intel Xeon), summing to 12 min.", "r²SCAN relaxation (12 atoms, 180 k-points, spin-polarised, 6 steps): 43 s on 16 vCPUs (Intel Xeon).", "r²SCAN single point with band energies, 3 runs (12 atoms, 448 k-points, spin-polarised): from 41 s (bands at 10 k-points) to 99 s (bands at 272 k-points) on 16 vCPUs (Intel Xeon), summing to 3.1 min.", "Together these used 4.2 vCPU-hours."]}}